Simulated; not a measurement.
{"formula": "Cs3BiF6", "space_group": "P2_1/c", "property": "orbital make-up of the electronic states", "method": {"name": "r²SCAN, with Löwdin's projections of the states", "program": "our DFT code", "known_error": "In our tests on 61 crystals, our DFT code and VASP agreed within 0.05 eV on a centre and 1 point on a share nine times in ten, but another choice of orbitals often changes a share by 10 to 60% of itself, and typically moves a centre by 0.1 eV, or by 0.3 for an early metal's d and 0.7 for a metal's p."}, "notes": ["Our DFT code projects the states on free atoms' orbitals, made orthogonal by Löwdin's method, and our own script averages over energy, so counts and shares are approximate.", "A shell's centre is the mean energy of the middle 80% of its filled states, over all its element's atoms, and its marks are the means around their 10% and 90% points. Its count includes its share of the bonds, so a formally empty shell has one too.", "What a shell has below the lowest energy that is counted, as in the 2s bands of N, O and F, is left out, so its count can be short.", "Energies are from the valence-band top, and states are counted down to −12 eV, or −17 for Cs 5p and Bi 6s. A shell may have gaps between its marks, so its centre is a mean and needn't be a level. Weight in a distant band can pull a mark far out, and the centre too.", "The shares of the highest filled and the lowest empty state are means over any states that are degenerate with them. Those within 0.3 eV can differ, since a flatter band nearby can outweigh that state.", "The empty d shell of Cs isn't projected on, so the other atoms' shares take in part of that weight.", "These states are calculated without spin–orbit coupling, which would split Bi 6p and Cs 5p.", "The remaining notes are on the crystal's structure and ground state.", "Without spin–orbit coupling, the gap in r²SCAN of a compound of Pb, Bi or Po can be far wider than the real one, as it is in PbTe and Bi₂Te₃.", "With spin–orbit coupling a gap in r²SCAN is usually too narrow, so it needn't be nearer the real one than the gap without."], "caution": "Some of these results are doubtful; see the notes after them.", "structure": {"cell": {"a": 6.961, "b": 7.217, "c": 12.049, "beta": 125.02}, "sites": [["Cs", "2a", 0, 0, 0], ["Cs", "4e", 0.2322, 0.0459, 0.7477], ["Bi", "2d", 0.5, 0, 0.5], ["F", "4e", 0.1938, 0.1771, 0.4554], ["F", "4e", 0.2631, 0.7464, 0.4331], ["F", "4e", 0.3884, 0.0522, 0.2847]], "relaxed_in": "r²SCAN", "starting_structure": "a calculated one from the Open Quantum Materials Database"}, "values": {"filled_shells": {"Cs 5p": {"electrons_per_atom": 5.9, "centre_eV": -6.33, "lower_mark_eV": -6.7, "upper_mark_eV": -5.4}, "Bi 6s": {"electrons_per_atom": 1.9, "centre_eV": -7.15, "lower_mark_eV": -8.9, "upper_mark_eV": -0.1}, "Bi 6p": {"electrons_per_atom": 1.0, "centre_eV": -3.7, "lower_mark_eV": -4.3, "upper_mark_eV": -3.6}, "F 2p": {"electrons_per_atom": 5.7, "centre_eV": -2.44, "lower_mark_eV": -4.0, "upper_mark_eV": -1.8}}, "shares_within_0.3_eV_of_the_valence_band_top_percent": {"F 2p": 72, "Bi 6s": 23, "the rest": 4}, "shares_within_0.3_eV_of_the_conduction_band_bottom_percent": {"Bi 6p": 46, "F 2p": 12, "Bi 6s": 1, "the rest": 41}, "shares_of_the_highest_filled_state_percent": {"F 2p": 72, "Bi 6s": 23, "the rest": 4}, "shares_of_the_lowest_empty_state_percent": {"Bi 6p": 42, "F 2p": 10, "Bi 6s": 2, "the rest": 46}}, "ground_state": {"method": "r²SCAN", "program": "our DFT code", "energy_above_hull_meV_per_atom": 7, "magnetic_order": "none"}, "notes_on_the_results": {"notes": ["The highest energy at which Cs 5p holds most of the states is −5.91 eV, and the next band begins 2.00 eV above that.", "The rest of the states lies in shells that aren't named, such as most elements' outer s, or in no orbital, as between the atoms. At the conduction-band bottom it is so large that the named shells are a poor description. Most metals' empty p shells aren't projected on, so their neighbours' counts and shares take in part of that weight.", "The remaining notes are on the crystal's structure and ground state.", "The crystal lies 7 meV per atom above another structure of this formula, one built by analogy with a form of Cs₃BiCl₆, in space group C2/c."]}, "run_times": {"this_property": ["Our DFT code, r²SCAN single point with density of states (20 atoms, 48 k-points, 384-point k-mesh for the density of states): 90 s on 16 vCPUs (Intel Xeon)."]}}